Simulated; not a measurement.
{"formula": "La4B2N5", "space_group": "C2/m", "property": "Bader charges", "method": {"name": "r²SCAN, with Bader's analysis of the density", "program": "our DFT code", "known_error": "In our tests on over 100 crystals, our DFT code's and VASP's mean charges of an element differed by 0.01 e in the median, and by about 0.3 e at most, in perchlorates, where our DFT code's match a calculation with all the electrons."}, "notes": ["Sites are numbered by element in the order of the structure's list, and are given only where an element's atoms differ by 0.05 e or more.", "A Bader charge is not an oxidation state: in a salt it's usually smaller, and in an alloy it also counts how the atoms share the space.", "Our own script averages the atoms' charges, and gives any maximum of the density on a bond between two like atoms of a non-metal or metalloid to those atoms.", "Electrons between the atoms, as in an electride, count as an atom's unless the density has a maximum there."], "values": {"mean_charges_e": {"La": 1.82, "B": 1.26, "N": -1.96}, "charges_of_unlike_sites_e": {"N1": -1.8, "N2": -2.0, "N3": -2.01}, "mean_basin_volumes_Å3": {"La": 19.4, "B": 5.6, "N": 15.2}}, "structure": {"cell": {"a": 12.646, "b": 3.681, "c": 9.173, "beta": 129.52}, "sites": [["La", "4i", 0.0765, 0, 0.3435], ["La", "4i", 0.3121, 0, 0.8857], ["B", "4i", 0.4115, 0, 0.3901], ["N", "2a", 0, 0, 0], ["N", "4i", 0.2998, 0, 0.4003], ["N", "4i", 0.3829, 0, 0.2063]], "relaxed_in": "r²SCAN", "starting_structure": "a calculated one from the Materials Project"}, "ground_state": {"method": "r²SCAN", "program": "our DFT code", "energy_above_hull_meV_per_atom": 0, "magnetic_order": "none"}, "run_times": {"this_property": ["Our DFT code, r²SCAN single point with Bader charges (11 atoms, 540 k-points): 14 s on 16 vCPUs (AMD EPYC)."]}}